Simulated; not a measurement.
{"series": "Ions by the loss of OH from β-diketones and their imines, in the gas", "what_changes": "the molecule", "about": "These values are gathered from the members' own records, and the series may have further members that aren't given here. A pair of members is compared in the methods that have both. The methods disagree on it if two put it in opposite orders, each by more than any stated margin, and it's otherwise too close to tell if one is within that margin. Signs are counted likewise. A percentage is null where the mean size is within the margin. Agreement between methods doesn't show that they're right.", "quantities": [{"quantity": "the threshold at 0 K of dissociative attachment, with the electron on what is lost, in eV", "methods_and_checks": ["A threshold is the least energy that an electron has to bring for the parts at rest, with no barrier or resonance calculated, and a negative one means that the step gives out energy. Single points in PySCF, in a triple-zeta basis with diffuse functions (quadruple zeta for CCSD(T)), on ωB97X-D3(BJ) structures, with a shared spin–orbit shift and, unless the value is vertical, zero-point energy. A member may never have been made. Each ion has the lowest form that any start reached. Other isomers weren't searched for, and may lie lower. Thresholds of attachment aren't checked against measurements."], "members": [{"member": "e⁻ + Hacac → CH3CCHC(O)CH3 + OH⁻", "ωB97M-V": 3.47, "PBE0-D3(BJ)": 3.53, "r²SCAN-D4": 3.4, "B2GP-PLYP-D3(BJ)": 3.37, "CCSD(T)": 3.3}, {"member": "e⁻ + Htfac → CH3C(O)CHCCF3 + OH⁻", "ωB97M-V": 3.49, "PBE0-D3(BJ)": 3.55, "r²SCAN-D4": 3.42, "B2GP-PLYP-D3(BJ)": 3.4}, {"member": "e⁻ + Hhfac → CF3CCHC(O)CF3 + OH⁻", "ωB97M-V": 3.53, "PBE0-D3(BJ)": 3.6, "r²SCAN-D4": 3.46, "B2GP-PLYP-D3(BJ)": 3.45}, {"member": "e⁻ + Hthd → (CH3)3CCCHC(O)C(CH3)3 + OH⁻", "ωB97M-V": 3.48, "PBE0-D3(BJ)": 3.52, "r²SCAN-D4": 3.4, "B2GP-PLYP-D3(BJ)": 3.37}], "agreement": {"margin": 0.05, "all methods": {"on_each_member's_sign": {"agree": 4, "disagree": 0}, "on_each_pair's_order": {"agree": 1, "disagree": 0, "too_close_to_tell": 5}}, "PBE0-D3(BJ) against ωB97M-V": {"on_each_member's_sign": {"agree": 4, "disagree": 0}, "on_each_pair's_order": {"agree": 1, "disagree": 0, "too_close_to_tell": 5}, "mean_difference": 0.0575, "mean_absolute_difference_as_percent_of_the_mean_size": 1.6, "mean_absolute_difference_in_changes_between_members_as_percent_of_their_mean_size": null}, "r²SCAN-D4 against ωB97M-V": {"on_each_member's_sign": {"agree": 4, "disagree": 0}, "on_each_pair's_order": {"agree": 1, "disagree": 0, "too_close_to_tell": 5}, "mean_difference": -0.0725, "mean_absolute_difference_as_percent_of_the_mean_size": 2.1, "mean_absolute_difference_in_changes_between_members_as_percent_of_their_mean_size": null}, "B2GP-PLYP-D3(BJ) against ωB97M-V": {"on_each_member's_sign": {"agree": 4, "disagree": 0}, "on_each_pair's_order": {"agree": 1, "disagree": 0, "too_close_to_tell": 5}, "mean_difference": -0.095, "mean_absolute_difference_as_percent_of_the_mean_size": 2.7, "mean_absolute_difference_in_changes_between_members_as_percent_of_their_mean_size": null}}}, {"quantity": "the threshold at 0 K of dissociative ionisation, in eV", "methods_and_checks": ["A threshold is the least energy that an electron has to bring for the parts at rest, with no barrier or resonance calculated, and a negative one means that the step gives out energy. Single points in PySCF, in a triple-zeta basis with diffuse functions (quadruple zeta for CCSD(T)), on ωB97X-D3(BJ) structures, with a shared spin–orbit shift and, unless the value is vertical, zero-point energy. A member may never have been made. Each ion has the lowest form that any start reached. Other isomers weren't searched for, and may lie lower. The check that follows covers only the members that are marked as within it. On 16 measured thresholds of dissociative ionisation (of halomethanes, three hydrides and three carbonyls), ωB97M-V is off by a mean of 0.25 eV (2.1%), which passes the limit of 3% that was set beforehand, as do its trends."], "members": [{"member": "e⁻ + Hacac → CH3CCHC(O)CH3⁺ + OH + 2 e⁻", "note": "It's within the check.", "ωB97M-V": 12.55, "PBE0-D3(BJ)": 12.61, "r²SCAN-D4": 12.44, "B2GP-PLYP-D3(BJ)": 12.56, "CCSD(T)": 12.61}, {"member": "e⁻ + Htfac → CH3C(O)CHCCF3⁺ (as loosely held pieces) + OH + 2 e⁻", "note": "CH3C(O)CHCCF3⁺ has 1 stretched or broken C–C bond (5.82 Å). Without the long bond, its pieces are C2H3O (Hirshfeld charge +0.91) and C3HF3 (Hirshfeld charge +0.09). So this value isn't comparable with an intact ion's.", "ωB97M-V": 12.68, "PBE0-D3(BJ)": 13.06, "r²SCAN-D4": 12.93, "B2GP-PLYP-D3(BJ)": 12.54}, {"member": "e⁻ + Hhfac → CF3CCHC(O)CF3⁺ (rearranged) + OH + 2 e⁻", "note": "CF3CCHC(O)CF3⁺ has 1 stretched or broken C–F bond (2.53 Å) and 1 new C–F contact at a bonding distance (1.33 Å). So this value isn't comparable with an intact ion's.", "ωB97M-V": 13.58, "PBE0-D3(BJ)": 13.56, "r²SCAN-D4": 13.41, "B2GP-PLYP-D3(BJ)": 13.56}, {"member": "e⁻ + Hthd → (CH3)3CCCHC(O)C(CH3)3⁺ + OH + 2 e⁻", "note": "It's within the check.", "ωB97M-V": 12.03, "PBE0-D3(BJ)": 12.01, "r²SCAN-D4": 11.87, "B2GP-PLYP-D3(BJ)": 11.98}], "agreement": {"margin": 0.05, "all methods": {"on_each_member's_sign": {"agree": 4, "disagree": 0}, "on_each_pair's_order": {"agree": 5, "disagree": 0, "too_close_to_tell": 1}}, "PBE0-D3(BJ) against ωB97M-V": {"on_each_member's_sign": {"agree": 4, "disagree": 0}, "on_each_pair's_order": {"agree": 6, "disagree": 0}, "mean_difference": 0.1, "mean_absolute_difference_as_percent_of_the_mean_size": 0.9, "mean_absolute_difference_in_changes_between_members_as_percent_of_their_mean_size": 26.8}, "r²SCAN-D4 against ωB97M-V": {"on_each_member's_sign": {"agree": 4, "disagree": 0}, "on_each_pair's_order": {"agree": 6, "disagree": 0}, "mean_difference": -0.0475, "mean_absolute_difference_as_percent_of_the_mean_size": 1.4, "mean_absolute_difference_in_changes_between_members_as_percent_of_their_mean_size": 27.4}, "B2GP-PLYP-D3(BJ) against ωB97M-V": {"on_each_member's_sign": {"agree": 4, "disagree": 0}, "on_each_pair's_order": {"agree": 5, "disagree": 0, "too_close_to_tell": 1}, "mean_difference": -0.05, "mean_absolute_difference_as_percent_of_the_mean_size": 0.4, "mean_absolute_difference_in_changes_between_members_as_percent_of_their_mean_size": 10.0}}}, {"quantity": "the threshold at 0 K of dissociative attachment, with the electron on what remains, in eV", "methods_and_checks": ["A threshold is the least energy that an electron has to bring for the parts at rest, with no barrier or resonance calculated, and a negative one means that the step gives out energy. Single points in PySCF, in a triple-zeta basis with diffuse functions (quadruple zeta for CCSD(T)), on ωB97X-D3(BJ) structures, with a shared spin–orbit shift and, unless the value is vertical, zero-point energy. A member may never have been made. Each ion has the lowest form that any start reached. Other isomers weren't searched for, and may lie lower. Thresholds of attachment aren't checked against measurements."], "members": [{"member": "e⁻ + Hacac → CH3CCHC(O)CH3⁻ + OH", "ωB97M-V": 3.68, "PBE0-D3(BJ)": 3.8, "r²SCAN-D4": 3.75, "B2GP-PLYP-D3(BJ)": 3.69, "CCSD(T)": 3.61}, {"member": "e⁻ + Htfac → CH3C(O)CHCCF3⁻ + OH", "ωB97M-V": 2.48, "PBE0-D3(BJ)": 2.64, "r²SCAN-D4": 2.58, "B2GP-PLYP-D3(BJ)": 2.5}, {"member": "e⁻ + Hhfac → CF3CCHC(O)CF3⁻ + OH", "ωB97M-V": 2.11, "PBE0-D3(BJ)": 2.28, "r²SCAN-D4": 2.21, "B2GP-PLYP-D3(BJ)": 2.13}, {"member": "e⁻ + Hthd → (CH3)3CCCHC(O)C(CH3)3⁻ + OH", "ωB97M-V": 3.64, "PBE0-D3(BJ)": 3.77, "r²SCAN-D4": 3.71, "B2GP-PLYP-D3(BJ)": 3.67}], "agreement": {"margin": 0.05, "all methods": {"on_each_member's_sign": {"agree": 4, "disagree": 0}, "on_each_pair's_order": {"agree": 5, "disagree": 0, "too_close_to_tell": 1}}, "PBE0-D3(BJ) against ωB97M-V": {"on_each_member's_sign": {"agree": 4, "disagree": 0}, "on_each_pair's_order": {"agree": 5, "disagree": 0, "too_close_to_tell": 1}, "mean_difference": 0.145, "mean_absolute_difference_as_percent_of_the_mean_size": 4.9, "mean_absolute_difference_in_changes_between_members_as_percent_of_their_mean_size": 3.1}, "r²SCAN-D4 against ωB97M-V": {"on_each_member's_sign": {"agree": 4, "disagree": 0}, "on_each_pair's_order": {"agree": 5, "disagree": 0, "too_close_to_tell": 1}, "mean_difference": 0.085, "mean_absolute_difference_as_percent_of_the_mean_size": 2.9, "mean_absolute_difference_in_changes_between_members_as_percent_of_their_mean_size": 2.0}, "B2GP-PLYP-D3(BJ) against ωB97M-V": {"on_each_member's_sign": {"agree": 4, "disagree": 0}, "on_each_pair's_order": {"agree": 5, "disagree": 0, "too_close_to_tell": 1}, "mean_difference": 0.02, "mean_absolute_difference_as_percent_of_the_mean_size": 0.7, "mean_absolute_difference_in_changes_between_members_as_percent_of_their_mean_size": 1.0}}}]}